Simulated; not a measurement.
{"material": "amorphous Si₇₅C₁₈N₇ at 2.169 g/cm³", "family": "covalent amorphous films", "design": {"base": "Si", "second": "C", "second_percent": 18, "third": "N", "third_percent": 7, "fourth": null, "fourth_percent": 0, "packing": 88}, "nominal_atomic_percent": {"C": 18.0, "N": 7.0, "Si": 75.0}, "method": "One cell of this glass, which learned potentials quenched from the melt and DFT then relaxed. One cell's values scatter about the glass's. Springs hindered gas molecules from forming while it was hot, and where there is Si they also hinder any O from bonding to C or H. The density is an input. So fast a quench leaves far more dangling bonds than a real film has, and the composition may really crystallise or unmix. VASP then calculated the cells in r²SCAN+rVV10 at one k-point, without spin. A cell counts as relaxed if no force is over 0.15 eV/Å. A learned potential proposes how the ions follow a strain or a field, and directions in which it slides are pinned. That can leave one cell's modulus a fifth too high. The moduli are Voigt's averages, an upper bound. Neighbours are counted within 0.4 Å of the sum of their covalent radii but not across four-membered rings, and their means are over the atoms other than hydrogen. The mean bond length averages each kind of bond's median, and leaves out bonds to hydrogen. The formation energy is from the elements' crystals and molecules, whose runs had their own cutoff and k-meshes, with no correction. The electrons' responses are plain r²SCAN's. The spectrum is of independent electrons on a finer mesh, with the empty bands raised by HSE06's shift. The index is at 633 nm, from ε∞ in a finite field, with that spectrum's dispersion. A defect's absorption can pull a cell's index below √ε∞.", "check_against_measurements": {"summary": "Against measurements on deposited films, at their measured densities, this method's mean error, and its root-mean-square error in a change, were: Young's modulus 15% high and 31% (9 cases, and 4 with no value); index 31% high and 76% (10 cases, and 7 with no value); dielectric constant κ 4% low and 23% (13 cases, and 1 with no value). Over amorphous materials of all sorts, they were 1% high and 2% for 50 bond lengths, and 1% high and 13% for 53 coordination numbers. The index did no better than predicting no change. No formation energy or thermal conductivity was compared.", "properties": {"Young's modulus": {"bar": "missed, with an error in a change of 31%, against a bar of 22% and 143% for predicting no change", "least_change_taken_as_resolved": "37%"}, "dielectric constant κ": {"bar": "missed, with an error in a change of 23%, against a bar of 15% and 40% for predicting no change", "least_change_taken_as_resolved": "27%"}, "mean bond length": {"bar": "missed, with an error in a change of 2.7% among films, against a bar of 2% and 22% for predicting no change", "least_change_taken_as_resolved": "4%"}, "mean coordination number": {"bar": "missed, with an error in a change of 13% (15% among films), against a bar of 10% and 69% for predicting no change", "least_change_taken_as_resolved": "17%"}}, "failed": {"refractive index": "an error in a change of 76%, against a bar of 3.5% and 18% for predicting no change"}}, "atoms_in_the_cell": {"C": 18, "N": 6, "Si": 74}, "density_g_per_cm3": 2.169, "youngs_modulus_gpa": 108.059, "mean_coordination": 3.796, "mean_bond_length_angstrom": 2.167, "formation_energy_ev_per_atom": 0.227, "pressure_gpa": -4.604, "bulk_modulus_gpa": 55.022, "shear_modulus_gpa": 46.073, "failures": [], "structure_from_the_learned_potential": {"cubic_cell_side_angstrom": 12.211, "positions_angstrom": {"C": [[1.606, 7.38, 2.604], [9.068, 7.978, 4.38], [7.879, 0.523, 5.955], [5.55, 1.891, 5.401], [4.035, 4.227, 6.468], [11.187, 9.036, 2.453], [8.493, 2.629, 4.502], [7.037, 4.451, 6.484], [6.211, 7.084, 5.009], [11.982, 7.731, 0.311], [6.951, 0.618, 2.765], [7.037, 9.442, 2.749], [8.263, 5.168, 3.614], [9.35, 11.094, 3.952], [10.758, 3.294, 2.599], [8.485, 11.372, 0.651], [8.951, 7.045, 1.32], [11.109, 6.135, 3.546]], "N": [[5.404, 4.457, 3.844], [0.667, 4.98, 1.36], [2.264, 6.346, 11.912], [7.269, 9.784, 5.764], [6.69, 8.277, 12.002], [6.224, 6.658, 2.11]], "Si": [[11.252, 1.555, 2.247], [8.958, 3.497, 2.925], [4.037, 1.112, 4.524], [7.299, 8.6, 4.492], [4.593, 6.897, 1.586], [4.627, 7.031, 9.829], [9.441, 1.516, 5.595], [12.185, 7.71, 3.509], [9.469, 7.136, 6.092], [5.213, 8.938, 11.238], [6.383, 2.479, 11.968], [2.898, 5.625, 6.364], [2.162, 9.165, 2.277], [0.165, 9.563, 0.989], [4.039, 9.093, 0.978], [10.845, 0.151, 4.228], [3.257, 12.201, 10.725], [2.846, 11.467, 5.43], [3.408, 11.403, 7.685], [10.229, 9.454, 3.972], [0.473, 11.507, 5.711], [12.012, 9.211, 5.484], [1.449, 3.774, 0.375], [1.789, 10.633, 9.286], [6.46, 1.189, 7.0], [7.279, 0.081, 11.559], [7.244, 7.912, 1.433], [6.679, 7.574, 8.654], [7.112, 1.41, 4.475], [3.436, 1.048, 0.737], [1.108, 4.526, 4.858], [7.852, 3.419, 10.309], [6.513, 5.778, 3.58], [8.486, 11.052, 5.67], [3.551, 9.537, 4.261], [7.996, 11.153, 2.509], [4.117, 3.624, 8.177], [1.339, 5.413, 10.678], [12.094, 8.816, 9.461], [11.933, 4.658, 2.794], [3.959, 5.817, 11.856], [9.098, 1.318, 10.527], [7.725, 1.983, 1.603], [0.533, 0.109, 8.11], [5.057, 0.224, 2.516], [5.677, 11.452, 8.155], [9.355, 6.561, 3.124], [5.232, 10.076, 2.665], [9.543, 0.814, 0.622], [7.144, 6.366, 6.6], [10.81, 8.686, 7.413], [7.105, 9.703, 7.545], [10.891, 5.291, 5.327], [3.05, 6.364, 3.266], [9.427, 10.54, 7.775], [10.304, 8.258, 1.035], [6.666, 3.361, 8.104], [5.45, 11.216, 10.464], [4.15, 3.441, 0.521], [4.225, 7.326, 5.09], [9.273, 9.898, 11.835], [2.373, 2.673, 3.868], [1.104, 6.63, 0.993], [8.57, 4.298, 5.294], [9.185, 6.217, 11.639], [11.623, 6.927, 10.873], [3.943, 4.155, 2.878], [7.96, 8.069, 10.763], [2.9, 5.631, 8.831], [5.459, 3.78, 5.478], [11.298, 10.515, 10.936], [10.601, 12.107, 9.253], [2.736, 1.272, 8.705], [1.403, 1.822, 1.794]]}}, "structure_relaxed_by_dft": {"cubic_cell_side_angstrom": 12.211, "positions_angstrom": {"C": [[1.599, 7.357, 2.609], [9.058, 7.991, 4.365], [7.884, 0.526, 5.958], [5.537, 1.891, 5.434], [4.098, 4.305, 6.489], [11.178, 9.026, 2.442], [8.502, 2.63, 4.479], [7.082, 4.46, 6.485], [6.206, 7.093, 5.002], [11.957, 7.719, 0.292], [6.928, 0.619, 2.776], [7.035, 9.454, 2.746], [8.254, 5.169, 3.611], [9.363, 11.107, 3.971], [10.742, 3.306, 2.533], [8.491, 11.366, 0.656], [8.941, 7.011, 1.306], [11.093, 6.12, 3.566]], "N": [[5.431, 4.437, 3.836], [0.639, 4.981, 1.362], [2.252, 6.344, 11.918], [7.264, 9.784, 5.773], [6.683, 8.281, 11.996], [6.221, 6.67, 2.111]], "Si": [[11.255, 1.566, 2.237], [8.964, 3.522, 2.907], [4.029, 1.103, 4.548], [7.291, 8.61, 4.485], [4.59, 6.927, 1.588], [4.596, 7.059, 9.833], [9.415, 1.425, 5.417], [12.174, 7.683, 3.503], [9.453, 7.147, 6.095], [5.203, 8.955, 11.246], [6.43, 2.511, 11.997], [2.899, 5.647, 6.33], [2.149, 9.146, 2.252], [0.154, 9.556, 0.977], [4.028, 9.096, 0.967], [10.909, 0.123, 4.197], [3.222, 12.17, 10.711], [2.855, 11.447, 5.435], [3.429, 11.385, 7.687], [10.226, 9.451, 3.97], [0.48, 11.476, 5.711], [12.009, 9.184, 5.478], [1.318, 3.765, 0.343], [1.827, 10.584, 9.263], [6.482, 1.218, 7.031], [7.282, 0.13, 11.568], [7.234, 7.924, 1.434], [6.684, 7.585, 8.657], [7.081, 1.42, 4.485], [3.433, 1.065, 0.738], [1.114, 4.526, 4.839], [7.937, 3.479, 10.372], [6.511, 5.786, 3.58], [8.491, 11.046, 5.695], [3.544, 9.54, 4.235], [7.99, 11.158, 2.517], [4.198, 3.721, 8.196], [1.334, 5.456, 10.67], [12.088, 8.717, 9.433], [11.928, 4.636, 2.821], [3.959, 5.835, 11.876], [9.146, 1.334, 10.57], [7.731, 1.989, 1.63], [0.554, 0.075, 8.124], [5.032, 0.237, 2.521], [5.693, 11.483, 8.175], [9.348, 6.565, 3.131], [5.226, 10.083, 2.643], [9.556, 0.803, 0.651], [7.14, 6.385, 6.595], [10.785, 8.68, 7.417], [7.081, 9.725, 7.553], [10.843, 5.308, 5.358], [3.076, 6.358, 3.24], [9.422, 10.532, 7.793], [10.284, 8.238, 1.021], [6.711, 3.389, 8.129], [5.457, 11.226, 10.485], [4.229, 3.419, 0.554], [4.223, 7.349, 5.071], [9.266, 9.885, 11.836], [2.376, 2.674, 3.905], [1.069, 6.632, 0.994], [8.59, 4.309, 5.291], [9.159, 6.18, 11.629], [11.564, 6.873, 10.872], [3.938, 4.139, 2.917], [7.964, 8.055, 10.766], [2.899, 5.66, 8.808], [5.491, 3.791, 5.487], [11.275, 10.437, 10.899], [10.607, 12.085, 9.272], [2.727, 1.242, 8.684], [1.417, 1.837, 1.82]]}}, "run_times": ["melt and quenches on learned NEPs in LAMMPS, and an anneal on PET-MAD-S 1.6, 6 runs (98 to 102 atoms): 4,151 to 4,484 s each on 4 vCPUs (AMD EPYC).", "r²SCAN+rVV10 relaxation in VASP, 5 runs (98 to 102 atoms): 490 to 1,772 s each on 16 vCPUs (AMD EPYC).", "r²SCAN response to a field in VASP, with no result, 2 runs: 108 to 142 s each on 16 vCPUs (AMD EPYC).", "r²SCAN+rVV10 elastic constants in VASP, 5 runs (98 to 102 atoms): 1,219 to 2,018 s each on 16 vCPUs (AMD EPYC).", "HSE06 levels in VASP, 3 runs (98 to 102 atoms): 95 to 710 s each on 16 vCPUs (AMD EPYC).", "r²SCAN optical spectrum in VASP, 3 runs (98 to 102 atoms): 816 to 1,158 s each on 16 vCPUs (AMD EPYC).", "r²SCAN response to a field in VASP (102 atoms): 3,280 s on 16 vCPUs (AMD EPYC).", "r²SCAN+rVV10 force constants in VASP (102 atoms): 799 s on 16 vCPUs (AMD EPYC)."]}